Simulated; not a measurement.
{"material": "amorphous Al₇₅Si₁₆Y₉ oxynitride with 39% N", "family": "silicate glasses and oxynitrides", "design": {"base": "Al", "second": "Si", "second_percent": 16, "third": "Y", "third_percent": 9, "fourth": null, "fourth_percent": 0, "nitrogen": 39}, "nominal_atomic_percent": {"Al": 32.3, "N": 22.21, "O": 34.73, "Si": 6.89, "Y": 3.88}, "method": "One cell of this glass, which learned potentials quenched from the melt and DFT then relaxed. One cell's values scatter about the glass's. Springs kept the hot anions from pairing. So fast a quench leaves more disorder than a real glass has, and the composition may really crystallise or unmix. VASP then calculated the cells in r²SCAN+rVV10 at one k-point, without spin. A cell counts as relaxed if no force is over 0.15 eV/Å. A learned potential proposes how the ions follow a strain or a field, and directions in which it slides are pinned. That can leave one cell's modulus a fifth too high. The moduli are Voigt's averages, an upper bound. Neighbours are counted within 1.32 times the cation's usual distance to its three nearest anions, and their means are over the cations. The mean bond length averages each kind of bond's median. The formation energy is from the elements' crystals and molecules, whose runs had their own cutoff and k-meshes, with no correction. The electrons' responses are plain r²SCAN's. The spectrum is of independent electrons on a finer mesh, with the empty bands raised by HSE06's shift. Tauc's line is fitted where α is 30,000 to 200,000 per cm, and no gap is given where it ends well below the cells' lowest transitions. The index is at 633 nm, from ε∞ in a finite field, with that spectrum's dispersion.", "check_against_measurements": {"summary": "Against measurements on dense films and bulk glasses of oxides and oxynitrides, this method's mean error, and its root-mean-square error in a change, were: density 1% low and 5% (45 cases); Young's modulus 18% low and 21% (29 cases); index 1% high and 3% (34 cases); dielectric constant κ 3% low and 37% (76 cases); Tauc gap 13% low and 23% (31 cases, and 1 with no value). Over amorphous materials of all sorts, they were 1% high and 2% for 50 bond lengths, and 1% high and 13% for 53 coordination numbers. No formation energy or thermal conductivity was compared.", "properties": {"density": {"bar": "met", "least_change_taken_as_resolved": "12%"}, "Young's modulus": {"bar": "missed, with an error in a change of 21% (23% among films), against a bar of 11% and 64% for predicting no change", "least_change_taken_as_resolved": "26%"}, "refractive index": {"bar": "missed, with an error in a change of 4.1% among films, against a bar of 3.5% and 19% for predicting no change", "least_change_taken_as_resolved": "7%"}, "dielectric constant κ": {"bar": "missed, with an error in a change of 37% (45% among films), against a bar of 15% and 90% for predicting no change", "least_change_taken_as_resolved": "45%"}, "Tauc gap": {"bar": "missed, with an error in a change of 23%, against a bar of 9% and 39% for predicting no change", "least_change_taken_as_resolved": "26%"}, "mean bond length": {"bar": "missed, with an error in a change of 2.7% among films, against a bar of 2% and 22% for predicting no change", "least_change_taken_as_resolved": "4%"}, "mean coordination number": {"bar": "missed, with an error in a change of 13% (15% among films), against a bar of 10% and 69% for predicting no change", "least_change_taken_as_resolved": "17%"}}}, "atoms_in_the_cell": {"Al": 33, "N": 23, "O": 35, "Si": 7, "Y": 4}, "density_g_per_cm3": 3.365, "youngs_modulus_gpa": 189.34, "mean_coordination": 4.5, "mean_bond_length_angstrom": 1.898, "formation_energy_ev_per_atom": -2.447, "static_dielectric_constant": 10.25, "refractive_index": 1.879, "tauc_gap_ev": 4.625, "bulk_modulus_gpa": 146.962, "shear_modulus_gpa": 73.657, "electronic_dielectric_constant": 3.445, "hse06_gap_between_levels_at_gamma_ev": 4.193, "failures": [], "structure_from_the_learned_potential": {"cubic_cell_side_angstrom": 10.477, "positions_angstrom": {"Al": [[3.049, 3.987, 7.999], [0.909, 9.207, 7.063], [5.248, 3.008, 9.667], [6.232, 0.27, 5.764], [6.394, 0.166, 10.465], [5.607, 5.88, 8.724], [7.653, 7.877, 9.787], [3.266, 9.422, 5.712], [7.598, 0.673, 2.529], [7.406, 5.796, 4.166], [1.226, 2.246, 5.981], [10.391, 3.818, 0.932], [6.495, 3.195, 4.493], [2.37, 1.917, 0.495], [8.485, 9.704, 7.775], [2.449, 7.116, 7.335], [4.887, 5.613, 5.997], [10.472, 10.364, 4.328], [10.342, 3.829, 8.18], [7.8, 8.769, 4.789], [5.759, 8.855, 7.626], [0.956, 4.824, 3.711], [5.174, 2.026, 2.217], [8.135, 6.346, 7.196], [8.402, 2.042, 9.813], [1.585, 9.016, 10.438], [0.279, 0.54, 1.69], [8.051, 4.654, 9.534], [7.313, 3.68, 1.711], [10.201, 7.017, 8.571], [10.279, 7.302, 5.307], [9.27, 2.961, 5.201], [4.791, 8.145, 10.196]], "N": [[9.287, 5.335, 8.332], [2.836, 4.822, 3.89], [6.737, 2.029, 5.953], [7.223, 9.294, 6.496], [7.163, 5.394, 2.32], [6.952, 2.323, 2.856], [3.511, 7.057, 5.798], [5.397, 7.332, 1.232], [9.57, 8.735, 4.347], [6.293, 9.117, 9.489], [6.954, 6.072, 9.962], [8.582, 7.866, 8.288], [4.691, 10.087, 6.692], [0.601, 7.369, 6.97], [8.65, 3.577, 0.454], [3.405, 1.566, 1.984], [0.867, 7.257, 10.057], [7.07, 3.2, 8.831], [0.998, 6.656, 4.097], [3.917, 4.086, 6.355], [2.603, 2.055, 4.801], [10.213, 10.023, 8.137], [1.515, 0.438, 10.07]], "O": [[1.476, 9.687, 5.468], [0.333, 3.702, 4.876], [4.788, 3.012, 3.816], [6.35, 5.986, 7.104], [1.356, 3.568, 7.309], [5.284, 1.228, 9.653], [1.306, 0.37, 3.156], [5.909, 0.131, 1.712], [3.186, 2.646, 9.48], [9.002, 3.068, 6.971], [0.108, 5.026, 2.175], [3.364, 9.082, 10.386], [8.64, 6.449, 5.498], [2.889, 5.588, 0.664], [6.866, 10.204, 4.063], [7.992, 0.767, 0.476], [5.523, 3.402, 0.954], [8.183, 7.69, 1.036], [10.114, 2.194, 9.087], [9.348, 0.522, 2.783], [3.706, 10.137, 4.049], [8.1, 4.063, 4.523], [5.84, 5.095, 4.635], [0.743, 2.289, 1.271], [2.442, 5.722, 8.48], [10.165, 1.352, 5.354], [0.479, 9.259, 1.334], [3.576, 7.261, 3.165], [6.801, 7.548, 3.986], [4.634, 4.492, 8.906], [4.725, 7.413, 8.503], [1.667, 1.138, 7.48], [2.555, 8.899, 7.706], [0.784, 4.458, 9.955], [7.903, 0.926, 8.249]], "Si": [[6.908, 6.571, 1.182], [2.699, 6.543, 4.33], [2.795, 0.977, 3.478], [0.57, 0.865, 8.708], [3.511, 3.487, 4.812], [7.535, 2.346, 7.399], [1.777, 5.805, 10.032]], "Y": [[5.206, 8.785, 2.98], [10.232, 7.441, 2.184], [4.371, 5.367, 2.166], [3.507, 0.343, 8.637]]}}, "structure_relaxed_by_dft": {"cubic_cell_side_angstrom": 10.468, "positions_angstrom": {"Al": [[3.047, 3.982, 8.002], [0.903, 9.203, 7.048], [5.254, 3.014, 9.663], [6.221, 0.272, 5.748], [6.38, 0.163, 10.451], [5.598, 5.876, 8.722], [7.643, 7.873, 9.769], [3.254, 9.427, 5.72], [7.59, 0.676, 2.524], [7.397, 5.795, 4.162], [1.211, 2.247, 5.98], [10.388, 3.812, 0.924], [6.489, 3.195, 4.487], [2.363, 1.915, 0.495], [8.474, 9.69, 7.759], [2.456, 7.115, 7.333], [4.884, 5.604, 5.992], [10.464, 10.355, 4.319], [10.343, 3.827, 8.178], [7.787, 8.766, 4.779], [5.751, 8.846, 7.614], [0.962, 4.814, 3.708], [5.175, 2.029, 2.218], [8.128, 6.334, 7.183], [8.391, 2.037, 9.795], [1.578, 9.008, 10.436], [0.273, 0.534, 1.687], [8.044, 4.656, 9.521], [7.321, 3.683, 1.713], [10.188, 7.013, 8.564], [10.266, 7.29, 5.31], [9.258, 2.958, 5.193], [4.782, 8.138, 10.191]], "N": [[9.281, 5.332, 8.327], [2.843, 4.812, 3.895], [6.739, 2.03, 5.943], [7.211, 9.289, 6.481], [7.195, 5.402, 2.319], [6.954, 2.328, 2.854], [3.518, 7.037, 5.796], [5.398, 7.33, 1.236], [9.564, 8.728, 4.363], [6.277, 9.104, 9.474], [6.945, 6.071, 9.958], [8.562, 7.855, 8.266], [4.692, 10.091, 6.684], [0.609, 7.358, 6.966], [8.645, 3.577, 0.445], [3.404, 1.578, 1.983], [0.869, 7.251, 10.049], [7.067, 3.199, 8.822], [0.998, 6.646, 4.102], [3.933, 4.063, 6.363], [2.599, 2.045, 4.812], [10.202, 9.993, 8.153], [1.509, 0.435, 10.071]], "O": [[1.469, 9.69, 5.454], [0.34, 3.693, 4.873], [4.788, 2.983, 3.832], [6.347, 5.973, 7.103], [1.361, 3.565, 7.304], [5.278, 1.236, 9.64], [1.302, 0.376, 3.147], [5.901, 0.13, 1.707], [3.17, 2.646, 9.471], [9.001, 3.067, 6.964], [0.116, 5.02, 2.169], [3.355, 9.072, 10.366], [8.628, 6.442, 5.487], [2.892, 5.572, 0.672], [6.863, 10.205, 4.054], [7.978, 0.77, 0.473], [5.533, 3.408, 0.955], [8.182, 7.701, 1.025], [10.103, 2.191, 9.081], [9.333, 0.499, 2.776], [3.699, 10.133, 4.048], [8.089, 4.064, 4.524], [5.825, 5.088, 4.62], [0.734, 2.282, 1.273], [2.442, 5.718, 8.473], [10.144, 1.35, 5.338], [0.475, 9.239, 1.339], [3.567, 7.254, 3.16], [6.783, 7.545, 3.98], [4.632, 4.488, 8.908], [4.71, 7.403, 8.496], [1.648, 1.127, 7.467], [2.56, 8.904, 7.664], [0.788, 4.451, 9.942], [7.898, 0.922, 8.235]], "Si": [[6.908, 6.575, 1.187], [2.696, 6.537, 4.331], [2.79, 0.984, 3.477], [0.564, 0.856, 8.709], [3.509, 3.474, 4.821], [7.531, 2.346, 7.39], [1.78, 5.8, 10.026]], "Y": [[5.185, 8.784, 2.981], [10.213, 7.425, 2.184], [4.381, 5.355, 2.177], [3.506, 0.355, 8.608]]}}, "run_times": ["melt and quench on the learned potential PET-MAD-S 1.6 (with VASP's single points, to correct its pressure), 6 runs (100 to 102 atoms): 2,641 to 2,952 s each on 4 vCPUs (Intel Xeon).", "r²SCAN+rVV10 relaxation in VASP, 6 runs (100 to 102 atoms): 258 to 448 s each on 16 vCPUs (AMD EPYC, Intel Xeon).", "r²SCAN response to a field in VASP, 4 runs (100 to 102 atoms): 527 to 1,094 s each on 16 vCPUs (AMD EPYC, Intel Xeon).", "r²SCAN+rVV10 force constants in VASP, 4 runs (100 to 102 atoms): 443 to 618 s each on 16 vCPUs (AMD EPYC).", "r²SCAN+rVV10 elastic constants in VASP, 6 runs (100 to 102 atoms): 582 to 890 s each on 16 vCPUs (AMD EPYC, Intel Xeon).", "HSE06 levels in VASP, 4 runs (100 to 102 atoms): 119 to 194 s each on 16 vCPUs (AMD EPYC).", "r²SCAN optical spectrum in VASP, 4 runs (100 to 102 atoms): 435 to 750 s each on 16 vCPUs (AMD EPYC, Intel Xeon)."]}